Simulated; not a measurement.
{"formula": "Ba2GdCl7", "space_group": "P2_1/c", "property": "electric field gradients and quadrupole couplings", "method": {"name": "r²SCAN+rVV10", "program": "dft", "known_error": "In our tests on 74 crystals, none a known magnet or with a U, 83 quadrupole couplings lay typically 10% from the measured ones, but small ones can be far off, and in four salts with nearly degenerate d orbitals Fe's Mössbauer splittings were mostly 1.6 to 3 times too large."}, "notes": ["The gradients are for atoms at rest. Vzz is the tensor's principal value of largest size. A coupling is the size of eQVzz/h, for the isotope's tabulated quadrupole moment Q (Stone, IAEA, INDC(NDS)-0833, 2021). A site's number counts its element's sites in the structure's order.", "Spin–orbit coupling is left out, which can move the gradients at and beside Gd. In our tests it moved some heavy elements' by next to nothing, and Bi's in Bi₂Se₃ by over half.", "The gradient at Gd is less sure than the known error says: in our tests on three metals, Gd's was 0.4 to 1.6 times the measured one.", "The gradients are those of the magnetic state, whose order, uneven filling of the orbitals or slight distortion can give a site a gradient or an asymmetry that the structure's symmetry forbids. Where it makes a site's atoms differ, the largest is given. An NQR line leaves out the hyperfine field of that order, which would split it.", "The remaining notes are on the crystal's structure and ground state.", "The gap of a halide in r²SCAN+rVV10 is typically 25 to 35% too narrow, by our tests.", "r²SCAN+rVV10 can choose the wrong magnetic order, or give one to a crystal that really has none."], "caution": "Some of these results are doubtful; see the notes after them.", "values": {"sites": {"Ba1": {"Vzz_1e21_V_per_m2": -3.93, "asymmetry": 0.85, "isotope": "137Ba", "quadrupole_coupling_size_MHz": 22.4, "highest_NQR_line_MHz": 12.5}, "Ba2": {"Vzz_1e21_V_per_m2": -4.94, "asymmetry": 0.73, "isotope": "137Ba", "quadrupole_coupling_size_MHz": 28.2, "highest_NQR_line_MHz": 15.3}, "Gd": {"Vzz_1e21_V_per_m2": -7.14, "asymmetry": 0.75, "isotope": "155Gd", "quadrupole_coupling_size_MHz": 219, "highest_NQR_line_MHz": 119}, "Cl1": {"Vzz_1e21_V_per_m2": 3.19, "asymmetry": 0.58, "Vzz_axis": "towards a neighbouring Gd", "isotope": "35Cl", "quadrupole_coupling_size_MHz": 6.3, "highest_NQR_line_MHz": 3.32}, "Cl2": {"Vzz_1e21_V_per_m2": 3.19, "asymmetry": 0.67, "Vzz_axis": "at 13° to its shortest bond (to Gd)", "isotope": "35Cl", "quadrupole_coupling_size_MHz": 6.3, "highest_NQR_line_MHz": 3.38}, "Cl3": {"Vzz_1e21_V_per_m2": 3.83, "asymmetry": 0.94, "Vzz_axis": "towards a neighbouring Gd", "isotope": "35Cl", "quadrupole_coupling_size_MHz": 7.56, "highest_NQR_line_MHz": 4.3}, "Cl4": {"Vzz_1e21_V_per_m2": -4.15, "asymmetry": 1.0, "isotope": "35Cl", "quadrupole_coupling_size_MHz": 8.19, "highest_NQR_line_MHz": 4.73}, "Cl5": {"Vzz_1e21_V_per_m2": -5.4, "asymmetry": 0.62, "Vzz_axis": "at 80° to its shortest bond (to Gd)", "isotope": "35Cl", "quadrupole_coupling_size_MHz": 10.7, "highest_NQR_line_MHz": 5.66}, "Cl6": {"Vzz_1e21_V_per_m2": -2.99, "asymmetry": 0.85, "Vzz_axis": "at 83° to its shortest bond (to Gd)", "isotope": "35Cl", "quadrupole_coupling_size_MHz": 5.9, "highest_NQR_line_MHz": 3.29}, "Cl7": {"Vzz_1e21_V_per_m2": 2.8, "asymmetry": 0.9, "Vzz_axis": "at 12° to its shortest bond (to Gd)", "isotope": "35Cl", "quadrupole_coupling_size_MHz": 5.53, "highest_NQR_line_MHz": 3.12}}}, "structure": {"cell": {"a": 6.763, "b": 15.57, "c": 10.53, "beta": 90.66}, "sites": [["Ba", "4e", 0.2361, 0.0616, 0.3248], ["Ba", "4e", 0.2369, 0.7209, 0.4486], ["Gd", "4e", 0.2825, 0.1266, 0.7839], ["Cl", "4e", 0.0087, 0.242, 0.305], ["Cl", "4e", 0.0104, 0.1044, 0.5843], ["Cl", "4e", 0.2077, 0.5433, 0.2873], ["Cl", "4e", 0.2171, 0.143, 0.0361], ["Cl", "4e", 0.3582, 0.57, 0.6221], ["Cl", "4e", 0.4954, 0.6036, 0.9297], ["Cl", "4e", 0.4963, 0.727, 0.2014]], "relaxed_in": "r²SCAN+rVV10", "starting_structure": "a measured one from the Crystallography Open Database"}, "ground_state": {"method": "r²SCAN+rVV10", "program": "dft", "energy_above_hull_meV_per_atom": 0, "magnetic_order": "ferromagnetic", "kind_of_order_is_decided_in_this_method": false}, "notes_on_the_results": {"notes": ["By Löwdin's projections, Cl3's p orbital along the axis of Vzz holds 1.77 electrons, and the two across it 1.86 each on average; Cl4's p orbital along the axis of Vzz holds 1.88 electrons, and the two across it 1.81 each on average; Cl5's p orbital along the axis of Vzz holds 1.89 electrons, and the two across it 1.79 each on average. These counts move charge from anions to cations, so they compare only between sites with like neighbours, and to about 0.03 electron. In our tests an imbalance of under 0.2 electron followed the gradient poorly.", "Where the asymmetry is near 1, Vzz's sign and axis say little.", "The remaining notes are on the crystal's structure and ground state.", "Learned potentials relaxed some other structures of this formula and put them higher, and DFT didn't calculate them, so one may still be lower.", "The magnetic order is undecided, since the lowest states are too close to rank with confidence."]}, "run_times": {"this_property": ["r²SCAN+rVV10 single point with electric field gradients (40 atoms, 36 k-points, spin-polarised): 2.4 min on 16 vCPUs (AMD EPYC).", "r²SCAN+rVV10 single point (40 atoms, 36 k-points, spin-polarised): 2.6 min on 16 vCPUs (AMD EPYC).", "Together these used 80 vCPU-minutes."]}}